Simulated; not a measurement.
{"material": "V₂Ga₅ on 4H-SiC(0001)", "family": "contacts to silicon carbide", "design": {"semiconductor": "4H-SiC", "face": "(0001)", "contact": "V2Ga5"}, "name": "V₂Ga₅ on 4H-SiC(0001)", "semiconductor": "4H-SiC", "semiconductor_face": "(0001)", "contact": "V2Ga5", "contact_structure": "relaxed from COD 9008112", "contact_space_group": "P4/mbm", "spin": "none, so any magnetic order is left out", "terminating_element": null, "segregated_element": null, "method": "Periodic cells of alternating semiconductor and contact, each with two interfaces and its own orientation of the contact, which takes the strain. The learned potential PET-MAD chose each cell's endings and arrangement. Our DFT code then relaxed all but the semiconductor's middle in r²SCAN (PAW, 480 eV). A barrier joins r²SCAN's Fermi level to the bulk's HSE06 band edges through the electrostatic potential in that middle, with spin–orbit coupling in the valence edge. It is the named face's, and the interface energy is the mean of that face's and the opposite one's. The interface energy is against the bulk semiconductor and the strained contact, whose strain energy is the learned potential's, at the chemical potentials given, which are in the middle of any range that is left free, and against the pure element for any added atoms. That with no reservoir has each cell at the potentials that favour it least, of those that the two crystals allow. A relaxation has settled once its forces are under 0.12 eV/Å and the next step promises under 0.03 eV, or once they are under 0.35 eV/Å and two steps have gained under 0.03 eV.", "check_against_measurements": {"summary": "This method failed its comparison with measurements on such contacts. Against 8 published barriers of cleanly laid or reacted contacts on bare 6H-SiC, it was 0.39 eV off (root mean square), and 0.18 eV too high on average. Seven more, on oxygen-covered 3C-SiC, were 0.71 eV too low. Over all 15, the difference between two contacts was 0.51 eV off, which is worse than the 0.41 eV of predicting none, and had the right sign in only 12 of 23 pairs that differ by 0.2 eV or more. Most compounds, and interface energies, are unchecked. The calculated gaps are 0.11 to 0.14 eV under the measured ones in Hara's thesis (Kyoto University). So these values are this method's, and aren't known to be a real contact's.", "properties": {}}, "notes": ["on this polar face the barrier is rough, as the potential's slope in the semiconductor's middle is followed in a straight line to the face", "every interface is clean and at 0 K; the search lets the outer 3 to 4 Å of each crystal mix, which for a reactive metal can take up most or all of the contact, as that may be only 11 Å thick", "the search is short and can miss the lowest arrangement, and the barriers have no image lowering or band bending", "the k-mesh is shifted to leave out the zone's centre, so states at a band's very edge aren't sampled; a negative barrier means that the Fermi level lies in the band, and its size is rough", "VASP supplied the band edges' small steps from the k-mesh to the true extrema, and the spin–orbit shift", "the search could add or remove outer atoms, so the element that meets the contact needn't be the one that usually ends this face"], "electron_barrier_eV": 1.35, "hole_barrier_eV": 1.78, "hse06_band_gap_eV": 3.14, "interface_energy_J_per_m2": 1.74, "interface_energy_with_no_reservoir_J_per_m2": 1.84, "values_are": "means over the cells", "cells_without_a_result": 0, "barrier_standard_error_eV": 0.19, "barrier_standard_error_is": "from the 0.27 eV by which such a contact's cells usually scatter", "chemical_potentials_against_the_elements_eV": {"Si": -0.36, "C": -0.36, "V": -0.47, "Ga": -0.19}, "cells": [{"contact_face": "(110)", "contact_strains_percent": [0.3, -2.3], "area_angstrom2": 65.5, "formula": "C72Ga60Si72V24", "electron_barrier_eV": 1.33, "hole_barrier_eV": 1.81, "interface_energy_J_per_m2": 1.72, "rough_electron_barrier_at_the_opposite_face_eV": 1.7, "k_mesh": [6, 2, 1], "largest_force_eV_per_angstrom": 0.114, "relaxation_settled": true, "thickest_mixed_layer_angstrom": 0.0, "contact_atoms": 84, "contact_atoms_over_3.6_angstrom_from_the_semiconductors": 64, "structure_from_the_learned_potential": {"lattice_angstrom": [[0.0, 5.327, 0.0], [-12.303, 0.0, 0.0], [-3.014, 1.583, 41.944]], "species": ["Ga", "Ga", "Ga", "Ga", "V", "V", "V", "V", "Ga", "Ga", "Ga", "Ga", "Ga", "Ga", "Ga", "Ga", "V", "V", "C", "C", "C", "C", "C", "C", "C", "C", "Si", "Si", "Si", "Si", "Si", "Si", "Si", "Si", "C", "C", "C", "C", "C", "C", "C", "C", "Si", "Si", "Si", "Si", "Si", "Si", "Si", "Si", "C", "C", "C", "C", "C", "C", "C", "C", "Si", "Si", "Si", "Si", "Si", "Si", "Si", "Si", "C", "C", "C", "C", "C", "C", "C", "C", "Si", "Si", "Si", "Si", "Si", "Si", "Si", "Si", "C", "C", "C", "C", "C", "C", "C", "C", "Si", "Si", "Si", "Si", "Si", "Si", "Si", "Si", "C", "C", "C", "C", "C", "C", "C", "C", "Si", "Si", "Si", "Si", "Si", "Si", "Si", "Si", "C", "C", "C", "C", "C", "C", "C", "C", "Si", "Si", "Si", "Si", "Si", "Si", "Si", "Si", "C", "C", "C", "C", "C", "C", "C", "C", "Si", "Si", "Si", "Si", "Si", "Si", "Si", "Si", "C", "C", "C", "C", "C", "C", "C", "C", "Si", "Si", "Si", "Si", "Si", "Si", "Si", "Si", "V", "V", "Ga", "Ga", "Ga", "Ga", "Ga", "Ga", "Ga", "Ga", "V", "V", "V", "V", "Ga", "Ga", "Ga", "Ga", "Ga", "Ga", "Ga", "Ga", "Ga", "Ga", "Ga", "Ga", "V", "V", "V", "V", "Ga", "Ga", "Ga", "Ga", "Ga", "Ga", "Ga", "Ga", "Ga", "Ga", "V", "V", "Ga", "Ga", "V", "V", "Ga", "Ga", "Ga", "Ga", "Ga", "Ga", "Ga", "Ga", "V", "V", "V", "V", "Ga", "Ga", "Ga", "Ga", "Ga", "Ga", "Ga", "Ga"], "cartesian_positions_angstrom": [[-2.359, 2.669, -14.467], [-2.294, 0.006, -14.472], [-8.276, 5.304, -14.424], [-8.675, 2.642, -14.427], [-4.538, 4.025, -14.394], [-4.54, 1.32, -14.387], [-0.116, 1.362, -14.397], [-0.113, 3.985, -14.39], [-6.477, 2.674, -13.208], [-10.48, 0.009, -13.212], [-6.205, 5.3, -12.575], [-10.747, 2.634, -12.592], [-3.59, 0.04, -12.293], [-1.054, 2.709, -12.296], [-4.145, 2.7, -12.268], [-0.499, 0.04, -12.268], [-8.517, 3.966, -12.185], [-8.446, 1.306, -12.189], [-9.166, 0.007, -10.45], [-7.755, 2.67, -10.453], [-6.136, 0.0, -10.393], [-10.779, 2.665, -10.399], [-3.089, 0.005, -10.348], [-1.529, 2.668, -10.348], [-4.586, 2.673, -10.345], [-0.032, 0.01, -10.349], [-6.166, 1.789, -9.848], [-10.755, 4.454, -9.848], [-4.623, 4.442, -9.748], [-9.259, 1.783, -9.754], [-7.66, 4.447, -9.759], [-3.067, 1.775, -9.748], [-1.551, 4.439, -9.749], [-12.296, 1.778, -9.753], [-6.16, 1.777, -7.917], [-10.759, 4.44, -7.918], [-7.686, 4.425, -7.872], [-9.233, 1.762, -7.87], [-4.619, 4.441, -7.861], [-1.547, 4.44, -7.863], [-3.069, 1.776, -7.862], [-12.298, 1.778, -7.864], [-7.684, 0.884, -7.259], [-9.234, 3.548, -7.259], [-4.622, 0.893, -7.252], [-12.297, 3.557, -7.254], [-6.151, 3.54, -7.246], [-10.768, 0.876, -7.246], [-1.535, 0.888, -7.232], [-3.078, 3.552, -7.231], [-12.3, 3.554, -5.353], [-1.537, 0.889, -5.341], [-9.23, 3.55, -5.358], [-10.764, 0.883, -5.35], [-6.152, 3.548, -5.35], [-7.687, 0.886, -5.358], [-3.076, 3.552, -5.34], [-4.617, 0.89, -5.352], [-10.764, 4.438, -4.726], [-12.301, 1.777, -4.727], [-7.691, 4.437, -4.731], [-9.226, 1.773, -4.731], [-4.616, 4.44, -4.727], [-6.152, 1.774, -4.726], [-1.536, 4.44, -4.725], [-3.078, 1.775, -4.725], [-10.765, 4.44, -2.836], [-12.303, 1.776, -2.836], [-7.69, 4.44, -2.836], [-9.227, 1.776, -2.836], [-4.614, 4.44, -2.836], [-6.152, 1.776, -2.836], [-1.538, 4.44, -2.836], [-3.076, 1.776, -2.836], [-9.227, 5.327, -2.205], [-10.765, 2.664, -2.205], [-6.152, 5.327, -2.205], [-7.69, 2.664, -2.205], [-3.076, 5.327, -2.205], [-4.614, 2.664, -2.205], [0.0, 0.0, -2.205], [-1.538, 2.664, -2.205], [-9.227, 5.327, -0.312], [-10.765, 2.664, -0.312], [-6.152, 5.327, -0.312], [-7.69, 2.664, -0.312], [-3.076, 5.327, -0.312], [-4.614, 2.664, -0.312], [0.0, 0.0, -0.312], [-1.538, 2.664, -0.312], [-10.765, 4.44, 0.312], [-12.303, 1.776, 0.312], [-7.69, 4.44, 0.312], [-9.227, 1.776, 0.312], [-4.614, 4.44, 0.312], [-6.152, 1.776, 0.312], [-1.538, 4.44, 0.312], [-3.076, 1.776, 0.312], [-10.765, 4.44, 2.199], [-12.303, 1.776, 2.199], [-7.69, 4.44, 2.199], [-9.227, 1.776, 2.199], [-4.614, 4.44, 2.199], [-6.152, 1.776, 2.199], [-1.538, 4.44, 2.199], [-3.076, 1.776, 2.199], [-12.303, 3.552, 2.83], [-1.538, 0.888, 2.83], [-9.227, 3.552, 2.83], [-10.765, 0.888, 2.83], [-6.152, 3.552, 2.83], [-7.69, 0.888, 2.83], [-3.076, 3.552, 2.83], [-4.614, 0.888, 2.83], [-12.297, 3.548, 4.738], [-1.532, 0.888, 4.733], [-9.232, 3.551, 4.733], [-10.77, 0.885, 4.738], [-6.153, 3.556, 4.72], [-7.697, 0.891, 4.725], [-3.067, 3.555, 4.724], [-4.612, 0.893, 4.72], [-10.765, 4.438, 5.37], [-12.302, 1.775, 5.369], [-7.693, 4.442, 5.34], [-9.236, 1.776, 5.354], [-4.609, 4.443, 5.328], [-6.156, 1.779, 5.329], [-1.528, 4.439, 5.352], [-3.071, 1.779, 5.339], [-4.602, 4.442, 7.209], [-6.163, 1.779, 7.211], [-7.692, 4.442, 7.229], [-3.073, 1.778, 7.228], [-1.52, 4.44, 7.252], [-9.245, 1.778, 7.256], [-10.763, 4.442, 7.283], [-0.001, 1.78, 7.282], [-4.622, 2.664, 7.823], [-6.142, 5.327, 7.823], [-3.062, 5.327, 7.845], [-7.702, 2.664, 7.85], [-9.216, 5.334, 7.887], [-1.549, 2.67, 7.886], [-12.3, 5.334, 7.91], [-10.769, 2.669, 7.914], [-4.648, 2.658, 9.707], [-6.116, 5.322, 9.706], [-3.056, 5.32, 9.732], [-7.711, 2.658, 9.74], [-9.18, 5.326, 9.8], [-1.584, 2.661, 9.8], [-12.304, 5.334, 9.848], [-10.768, 2.67, 9.861], [-4.593, 4.422, 10.321], [-6.17, 1.759, 10.321], [-3.138, 1.757, 10.359], [-7.626, 4.423, 10.365], [-10.718, 4.459, 10.436], [-0.05, 1.789, 10.442], [-1.548, 4.426, 10.456], [-9.218, 1.762, 10.461], [-11.376, 2.818, 12.448], [-11.606, 0.16, 12.481], [-3.692, 1.606, 12.687], [-7.01, 4.269, 12.686], [-4.01, 4.283, 12.681], [-6.682, 1.62, 12.688], [-1.473, 4.199, 13.048], [-9.221, 1.535, 13.067], [-1.26, 1.584, 13.437], [-9.435, 4.243, 13.449], [-3.111, 2.953, 14.858], [-7.578, 0.288, 14.861], [-3.118, 0.263, 14.876], [-7.574, 2.931, 14.879], [-11.368, 1.54, 14.756], [-11.636, 4.2, 14.757], [-5.367, 4.27, 14.841], [-5.324, 1.607, 14.839], [-9.318, 1.597, 16.321], [-9.362, 4.261, 16.253], [-1.332, 1.594, 16.253], [-1.376, 4.259, 16.325], [-6.754, 1.592, 17.087], [-6.776, 4.257, 17.091], [-3.917, 1.595, 17.088], [-3.937, 4.257, 17.087], [-11.496, 0.251, 17.079], [-11.499, 2.914, 17.076], [-5.346, 0.26, 18.901], [-5.342, 2.923, 18.901], [-10.076, 1.581, 18.916], [-10.087, 4.245, 18.915], [-0.598, 1.587, 18.915], [-0.61, 4.251, 18.917], [-7.526, 1.59, 19.71], [-7.525, 4.253, 19.716], [-3.163, 1.589, 19.716], [-3.162, 4.253, 19.71], [-11.492, 1.588, 21.16], [-11.498, 4.251, 21.16], [-1.394, 0.26, 21.167], [-1.394, 2.919, 21.168], [-5.346, 1.59, 21.173], [-5.344, 4.254, 21.173], [-9.292, 0.255, 21.171], [-9.292, 2.922, 21.17], [-3.162, 1.59, 22.624], [-3.162, 4.253, 22.634], [-7.524, 1.587, 22.638], [-7.524, 4.251, 22.628], [-0.595, 1.58, 23.413], [-0.616, 4.244, 23.416], [-10.07, 1.582, 23.416], [-10.091, 4.246, 23.412], [-5.341, 0.256, 23.446], [-5.343, 2.92, 23.446], [-11.494, 0.246, 25.236], [-11.491, 2.91, 25.235], [-3.891, 1.584, 25.248], [-3.935, 4.249, 25.264], [-6.744, 1.59, 25.264], [-6.788, 4.253, 25.25], [-1.35, 1.586, 26.058], [-1.417, 4.251, 25.982], [-9.261, 1.584, 25.98], [-9.329, 4.246, 26.059]]}, "structure_relaxed_in_r2scan": {"lattice_angstrom": [[0.0, 5.327, 0.0], [-12.303, 0.0, 0.0], [-3.009, 1.56, 41.984]], "species": ["Ga", "Ga", "Ga", "Ga", "V", "V", "V", "V", "Ga", "Ga", "Ga", "Ga", "Ga", "Ga", "Ga", "Ga", "V", "V", "C", "C", "C", "C", "C", "C", "C", "C", "Si", "Si", "Si", "Si", "Si", "Si", "Si", "Si", "C", "C", "C", "C", "C", "C", "C", "C", "Si", "Si", "Si", "Si", "Si", "Si", "Si", "Si", "C", "C", "C", "C", "C", "C", "C", "C", "Si", "Si", "Si", "Si", "Si", "Si", "Si", "Si", "C", "C", "C", "C", "C", "C", "C", "C", "Si", "Si", "Si", "Si", "Si", "Si", "Si", "Si", "C", "C", "C", "C", "C", "C", "C", "C", "Si", "Si", "Si", "Si", "Si", "Si", "Si", "Si", "C", "C", "C", "C", "C", "C", "C", "C", "Si", "Si", "Si", "Si", "Si", "Si", "Si", "Si", "C", "C", "C", "C", "C", "C", "C", "C", "Si", "Si", "Si", "Si", "Si", "Si", "Si", "Si", "C", "C", "C", "C", "C", "C", "C", "C", "Si", "Si", "Si", "Si", "Si", "Si", "Si", "Si", "C", "C", "C", "C", "C", "C", "C", "C", "Si", "Si", "Si", "Si", "Si", "Si", "Si", "Si", "V", "V", "Ga", "Ga", "Ga", "Ga", "Ga", "Ga", "Ga", "Ga", "V", "V", "V", "V", "Ga", "Ga", "Ga", "Ga", "Ga", "Ga", "Ga", "Ga", "Ga", "Ga", "Ga", "Ga", "V", "V", "V", "V", "Ga", "Ga", "Ga", "Ga", "Ga", "Ga", "Ga", "Ga", "Ga", "Ga", "V", "V", "Ga", "Ga", "V", "V", "Ga", "Ga", "Ga", "Ga", "Ga", "Ga", "Ga", "Ga", "V", "V", "V", "V", "Ga", "Ga", "Ga", "Ga", "Ga", "Ga", "Ga", "Ga"], "cartesian_positions_angstrom": [[-2.38, 2.703, -14.455], [-2.271, 0.039, -14.46], [-8.276, 5.36, -14.441], [-8.671, 2.697, -14.443], [-4.545, 4.087, -14.384], [-4.542, 1.316, -14.385], [-0.105, 1.421, -14.387], [-0.108, 3.981, -14.388], [-6.477, 2.7, -13.203], [-10.475, 0.037, -13.216], [-6.197, 5.334, -12.538], [-10.754, 2.671, -12.557], [-3.574, 0.052, -12.294], [-1.07, 2.714, -12.296], [-4.157, 2.716, -12.268], [-0.48, 0.051, -12.268], [-8.499, 4.037, -12.18], [-8.463, 1.37, -12.183], [-9.158, 0.008, -10.461], [-7.757, 2.671, -10.46], [-6.137, 0.004, -10.393], [-10.775, 2.666, -10.402], [-3.084, 0.014, -10.354], [-1.53, 2.678, -10.352], [-4.591, 2.684, -10.336], [-0.021, 0.018, -10.34], [-6.164, 1.795, -9.839], [-10.752, 4.458, -9.842], [-4.616, 4.451, -9.744], [-9.254, 1.788, -9.747], [-7.658, 4.452, -9.749], [-3.069, 1.784, -9.746], [-1.545, 4.448, -9.746], [-12.3, 1.786, -9.749], [-6.162, 1.783, -7.91], [-10.755, 4.446, -7.913], [-7.684, 4.43, -7.87], [-9.233, 1.766, -7.869], [-4.617, 4.444, -7.856], [-1.545, 4.443, -7.858], [-3.069, 1.78, -7.858], [-12.298, 1.779, -7.86], [-7.684, 0.888, -7.252], [-9.232, 3.552, -7.253], [-4.622, 0.896, -7.253], [-12.295, 3.559, -7.254], [-6.15, 3.546, -7.242], [-10.767, 0.881, -7.243], [-1.536, 0.892, -7.233], [-3.077, 3.556, -7.231], [-12.3, 3.555, -5.354], [-1.537, 0.889, -5.341], [-9.229, 3.55, -5.354], [-10.766, 0.884, -5.347], [-6.151, 3.548, -5.346], [-7.688, 0.887, -5.353], [-3.076, 3.553, -5.34], [-4.617, 0.892, -5.353], [-10.766, 4.438, -4.725], [-12.302, 1.778, -4.726], [-7.69, 4.438, -4.729], [-9.228, 1.774, -4.729], [-4.614, 4.442, -4.726], [-6.151, 1.775, -4.724], [-1.536, 4.441, -4.724], [-3.077, 1.777, -4.724], [-10.765, 4.44, -2.836], [-12.303, 1.776, -2.836], [-7.69, 4.44, -2.836], [-9.227, 1.776, -2.836], [-4.614, 4.44, -2.836], [-6.152, 1.776, -2.836], [-1.538, 4.44, -2.836], [-3.076, 1.776, -2.836], [-9.227, 5.327, -2.205], [-10.765, 2.664, -2.205], [-6.152, 5.327, -2.205], [-7.69, 2.664, -2.205], [-3.076, 5.327, -2.205], [-4.614, 2.664, -2.205], [0.0, 0.0, -2.205], [-1.538, 2.664, -2.205], [-9.227, 5.327, -0.312], [-10.765, 2.664, -0.312], [-6.152, 5.327, -0.312], [-7.69, 2.664, -0.312], [-3.076, 5.327, -0.312], [-4.614, 2.664, -0.312], [0.0, 0.0, -0.312], [-1.538, 2.664, -0.312], [-10.765, 4.44, 0.312], [-12.303, 1.776, 0.312], [-7.69, 4.44, 0.312], [-9.227, 1.776, 0.312], [-4.614, 4.44, 0.312], [-6.152, 1.776, 0.312], [-1.538, 4.44, 0.312], [-3.076, 1.776, 0.312], [-10.765, 4.44, 2.199], [-12.303, 1.776, 2.199], [-7.69, 4.44, 2.199], [-9.227, 1.776, 2.199], [-4.614, 4.44, 2.199], [-6.152, 1.776, 2.199], [-1.538, 4.44, 2.199], [-3.076, 1.776, 2.199], [-12.303, 3.552, 2.83], [-1.538, 0.888, 2.83], [-9.227, 3.552, 2.83], [-10.765, 0.888, 2.83], [-6.152, 3.552, 2.83], [-7.69, 0.888, 2.83], [-3.076, 3.552, 2.83], [-4.614, 0.888, 2.83], [-12.301, 3.546, 4.73], [-1.538, 0.882, 4.73], [-9.232, 3.548, 4.73], [-10.77, 0.883, 4.73], [-6.156, 3.552, 4.723], [-7.693, 0.887, 4.723], [-3.076, 3.55, 4.722], [-4.613, 0.888, 4.723], [-10.767, 4.437, 5.36], [-12.306, 1.772, 5.36], [-7.695, 4.439, 5.349], [-9.233, 1.769, 5.351], [-4.614, 4.438, 5.341], [-6.156, 1.774, 5.342], [-1.536, 4.431, 5.351], [-3.074, 1.776, 5.349], [-4.611, 4.434, 7.224], [-6.16, 1.771, 7.228], [-7.695, 4.434, 7.242], [-3.074, 1.772, 7.24], [-1.533, 4.428, 7.242], [-9.237, 1.766, 7.243], [-10.768, 4.437, 7.261], [-0.002, 1.773, 7.26], [-4.623, 2.657, 7.849], [-6.146, 5.32, 7.849], [-3.068, 5.318, 7.853], [-7.704, 2.654, 7.86], [-9.228, 5.322, 7.896], [-1.541, 2.658, 7.897], [-12.311, 5.326, 7.887], [-10.764, 2.663, 7.885], [-4.635, 2.644, 9.74], [-6.132, 5.309, 9.74], [-3.072, 5.308, 9.738], [-7.706, 2.643, 9.752], [-9.215, 5.307, 9.82], [-1.553, 2.646, 9.82], [-12.327, 5.321, 9.792], [-10.753, 2.656, 9.791], [-4.597, 4.413, 10.357], [-6.171, 1.751, 10.358], [-3.116, 1.74, 10.39], [-7.65, 4.405, 10.396], [-10.783, 4.44, 10.449], [0.01, 1.774, 10.457], [-1.558, 4.423, 10.446], [-9.228, 1.755, 10.444], [-11.438, 2.848, 12.635], [-11.503, 0.194, 12.649], [-3.694, 1.624, 12.729], [-7.002, 4.29, 12.722], [-3.988, 4.294, 12.718], [-6.653, 1.633, 12.729], [-1.454, 4.258, 13.053], [-9.204, 1.594, 13.105], [-1.26, 1.612, 13.481], [-9.405, 4.274, 13.498], [-3.092, 2.973, 14.921], [-7.56, 0.299, 14.921], [-3.087, 0.25, 14.918], [-7.566, 2.923, 14.917], [-11.355, 1.579, 14.862], [-11.622, 4.236, 14.856], [-5.357, 4.274, 14.855], [-5.295, 1.611, 14.85], [-9.28, 1.6, 16.409], [-9.342, 4.269, 16.332], [-1.32, 1.605, 16.329], [-1.381, 4.265, 16.412], [-6.721, 1.605, 17.123], [-6.773, 4.268, 17.132], [-3.89, 1.604, 17.128], [-3.938, 4.268, 17.128], [-11.488, 0.264, 17.155], [-11.479, 2.929, 17.156], [-5.332, 0.268, 18.934], [-5.33, 2.929, 18.934], [-10.062, 1.597, 18.97], [-10.072, 4.261, 18.966], [-0.591, 1.596, 18.966], [-0.602, 4.26, 18.972], [-7.511, 1.599, 19.737], [-7.507, 4.261, 19.742], [-3.157, 1.598, 19.744], [-3.154, 4.263, 19.739], [-11.479, 1.597, 21.222], [-11.488, 4.261, 21.223], [-1.403, 0.273, 21.189], [-1.402, 2.92, 21.186], [-5.338, 1.598, 21.223], [-5.329, 4.262, 21.223], [-9.262, 0.257, 21.187], [-9.261, 2.936, 21.19], [-3.139, 1.597, 22.702], [-3.136, 4.26, 22.715], [-7.53, 1.597, 22.716], [-7.526, 4.261, 22.704], [-0.61, 1.597, 23.458], [-0.624, 4.26, 23.454], [-10.042, 1.596, 23.455], [-10.055, 4.26, 23.46], [-5.333, 0.266, 23.49], [-5.332, 2.93, 23.49], [-11.482, 0.262, 25.257], [-11.488, 2.927, 25.257], [-3.849, 1.598, 25.282], [-3.943, 4.262, 25.302], [-6.727, 1.598, 25.3], [-6.818, 4.261, 25.284], [-1.349, 1.596, 26.06], [-1.42, 4.261, 25.973], [-9.247, 1.598, 25.974], [-9.318, 4.26, 26.062]]}}, {"contact_face": "(100)", "contact_strains_percent": [3.6, 0.3], "area_angstrom2": 49.2, "formula": "C54Ga46Si54V16", "electron_barrier_eV": 1.37, "hole_barrier_eV": 1.76, "interface_energy_J_per_m2": 1.77, "rough_electron_barrier_at_the_opposite_face_eV": 1.94, "k_mesh": [6, 4, 1], "largest_force_eV_per_angstrom": 0.067, "relaxation_settled": true, "thickest_mixed_layer_angstrom": 0.0, "contact_atoms": 62, "contact_atoms_over_3.6_angstrom_from_the_semiconductors": 50, "structure_from_the_learned_potential": {"lattice_angstrom": [[0.0, 5.327, 0.0], [-9.227, 0.0, 0.0], [2.89, 1.677, 42.974]], "species": ["Ga", "Ga", "Ga", "Ga", "V", "V", "Ga", "Ga", "Ga", "Ga", "Ga", "Ga", "C", "C", "C", "C", "C", "C", "Si", "Si", "Si", "Si", "Si", "Si", "C", "C", "C", "C", "C", "C", "Si", "Si", "Si", "Si", "Si", "Si", "C", "C", "C", "C", "C", "C", "Si", "Si", "Si", "Si", "Si", "Si", "C", "C", "C", "C", "C", "C", "Si", "Si", "Si", "Si", "Si", "Si", "C", "C", "C", "C", "C", "C", "Si", "Si", "Si", "Si", "Si", "Si", "C", "C", "C", "C", "C", "C", "Si", "Si", "Si", "Si", "Si", "Si", "C", "C", "C", "C", "C", "C", "Si", "Si", "Si", "Si", "Si", "Si", "C", "C", "C", "C", "C", "C", "Si", "Si", "Si", "Si", "Si", "Si", "C", "C", "C", "C", "C", "C", "Si", "Si", "Si", "Si", "Si", "Si", "Ga", "Ga", "Ga", "Ga", "Ga", "Ga", "V", "V", "Ga", "Ga", "Ga", "Ga", "V", "V", "Ga", "Ga", "Ga", "Ga", "Ga", "Ga", "V", "V", "Ga", "Ga", "Ga", "Ga", "V", "V", "Ga", "Ga", "Ga", "Ga", "Ga", "Ga", "V", "V", "Ga", "Ga", "Ga", "Ga", "V", "V", "Ga", "Ga", "Ga", "Ga", "Ga", "Ga", "V", "V"], "cartesian_positions_angstrom": [[-2.753, 0.027, -15.035], [-2.821, 2.691, -14.835], [-7.396, 2.689, -14.437], [-7.486, 0.03, -14.316], [-0.586, 1.395, -14.124], [-0.581, 3.987, -14.12], [-4.637, 2.661, -12.562], [-5.556, -0.002, -12.526], [-2.762, 0.004, -12.419], [-1.858, 2.697, -12.27], [-8.494, 2.712, -12.231], [-9.216, 0.045, -12.16], [-6.116, 5.316, -10.494], [-4.626, 2.655, -10.461], [-7.75, 2.663, -10.387], [-3.039, 5.326, -10.373], [-1.562, 2.668, -10.284], [-9.21, 0.008, -10.234], [-6.169, 1.766, -9.885], [-4.597, 4.424, -9.838], [-7.653, 4.437, -9.796], [-3.101, 1.772, -9.774], [-1.535, 4.437, -9.708], [-0.027, 1.781, -9.682], [-6.158, 1.766, -7.944], [-4.61, 4.428, -7.92], [-7.665, 4.438, -7.89], [-3.096, 1.77, -7.872], [-1.541, 4.444, -7.83], [-0.006, 1.785, -7.819], [-6.141, 3.536, -7.274], [-4.63, 0.876, -7.273], [-7.678, 0.885, -7.253], [-3.085, 3.547, -7.244], [-9.215, 3.565, -7.227], [-1.553, 0.894, -7.22], [-9.221, 3.559, -5.336], [-1.543, 0.892, -5.332], [-6.147, 3.543, -5.365], [-7.684, 0.886, -5.352], [-3.079, 3.55, -5.346], [-4.62, 0.882, -5.364], [-7.68, 4.439, -4.728], [-9.224, 1.778, -4.726], [-4.617, 4.436, -4.731], [-6.15, 1.773, -4.73], [-1.539, 4.44, -4.724], [-3.085, 1.774, -4.727], [-7.69, 4.44, -2.836], [-9.227, 1.776, -2.836], [-4.614, 4.44, -2.836], [-6.152, 1.776, -2.836], [-1.538, 4.44, -2.836], [-3.076, 1.776, -2.836], [-6.152, 5.327, -2.205], [-7.69, 2.664, -2.205], [-3.076, 5.327, -2.205], [-4.614, 2.664, -2.205], [0.0, 0.0, -2.205], [-1.538, 2.664, -2.205], [-6.152, 5.327, -0.312], [-7.69, 2.664, -0.312], [-3.076, 5.327, -0.312], [-4.614, 2.664, -0.312], [0.0, 0.0, -0.312], [-1.538, 2.664, -0.312], [-7.69, 4.44, 0.312], [-9.227, 1.776, 0.312], [-4.614, 4.44, 0.312], [-6.152, 1.776, 0.312], [-1.538, 4.44, 0.312], [-3.076, 1.776, 0.312], [-7.69, 4.44, 2.199], [-9.227, 1.776, 2.199], [-4.614, 4.44, 2.199], [-6.152, 1.776, 2.199], [-1.538, 4.44, 2.199], [-3.076, 1.776, 2.199], [-9.227, 3.552, 2.83], [-1.538, 0.888, 2.83], [-6.152, 3.552, 2.83], [-7.69, 0.888, 2.83], [-3.076, 3.552, 2.83], [-4.614, 0.888, 2.83], [-9.226, 3.558, 4.726], [-1.538, 0.896, 4.725], [-6.151, 3.548, 4.732], [-7.682, 0.889, 4.729], [-3.081, 3.555, 4.728], [-4.614, 0.884, 4.732], [-7.684, 4.441, 5.351], [-9.219, 1.78, 5.337], [-4.62, 4.436, 5.36], [-6.145, 1.773, 5.361], [-1.542, 4.447, 5.337], [-3.082, 1.778, 5.347], [-9.21, 1.782, 7.222], [-1.548, 4.45, 7.222], [-3.083, 1.778, 7.241], [-7.682, 4.441, 7.248], [-4.629, 4.435, 7.263], [-6.139, 1.773, 7.267], [-1.53, 2.665, 7.82], [-9.228, 5.331, 7.837], [-3.095, 5.328, 7.865], [-7.672, 2.666, 7.876], [-6.156, 5.331, 7.912], [-4.61, 2.667, 7.91], [-1.513, 2.662, 9.686], [-0.014, 5.326, 9.725], [-3.119, 5.326, 9.763], [-7.65, 2.667, 9.78], [-6.173, 5.333, 9.846], [-4.593, 2.666, 9.848], [-1.565, 4.428, 10.294], [-9.21, 1.776, 10.341], [-3.019, 1.77, 10.372], [-7.729, 4.434, 10.404], [-6.132, 1.778, 10.498], [-4.638, 4.444, 10.503], [-1.707, 4.346, 12.632], [-2.146, 1.688, 12.638], [-8.812, 1.674, 12.72], [-8.306, 4.337, 12.838], [-5.251, 4.4, 13.065], [-5.843, 1.732, 13.118], [-0.81, 3.032, 14.613], [-0.821, 0.381, 14.614], [-3.192, 4.374, 14.789], [-3.251, 1.71, 14.87], [-7.792, 1.713, 15.224], [-7.838, 4.378, 15.42], [-5.456, 3.044, 15.563], [-5.466, 0.396, 15.564], [-1.187, 4.37, 16.826], [-1.226, 1.706, 16.825], [-3.891, 4.376, 17.308], [-3.897, 1.712, 17.34], [-6.521, 4.375, 17.788], [-6.511, 1.711, 17.78], [-2.244, 3.048, 18.926], [-2.245, 0.372, 18.926], [-9.058, 4.374, 19.14], [-9.062, 1.711, 19.129], [-4.46, 4.372, 19.903], [-4.464, 1.709, 19.907], [-6.86, 3.04, 20.092], [-6.86, 0.377, 20.093], [-1.902, 4.371, 21.193], [-1.906, 1.708, 21.193], [-8.489, 4.373, 21.723], [-8.493, 1.709, 21.718], [-5.844, 4.37, 22.251], [-5.849, 1.706, 22.249], [-0.893, 3.038, 23.348], [-0.893, 0.375, 23.348], [-3.29, 4.37, 23.528], [-3.292, 1.707, 23.55], [-7.909, 4.37, 24.312], [-7.919, 1.706, 24.304], [-5.499, 3.03, 24.517], [-5.499, 0.385, 24.518], [-1.235, 4.368, 25.66], [-1.231, 1.705, 25.653], [-3.83, 4.366, 26.094], [-3.849, 1.701, 26.157], [-6.506, 4.37, 26.616], [-6.561, 1.706, 26.618], [-2.291, 3.047, 27.929], [-2.29, 0.357, 27.933]]}, "structure_relaxed_in_r2scan": {"lattice_angstrom": [[0.0, 5.327, 0.0], [-9.227, 0.0, 0.0], [2.864, 1.684, 42.866]], "species": ["Ga", "Ga", "Ga", "Ga", "V", "V", "Ga", "Ga", "Ga", "Ga", "Ga", "Ga", "C", "C", "C", "C", "C", "C", "Si", "Si", "Si", "Si", "Si", "Si", "C", "C", "C", "C", "C", "C", "Si", "Si", "Si", "Si", "Si", "Si", "C", "C", "C", "C", "C", "C", "Si", "Si", "Si", "Si", "Si", "Si", "C", "C", "C", "C", "C", "C", "Si", "Si", "Si", "Si", "Si", "Si", "C", "C", "C", "C", "C", "C", "Si", "Si", "Si", "Si", "Si", "Si", "C", "C", "C", "C", "C", "C", "Si", "Si", "Si", "Si", "Si", "Si", "C", "C", "C", "C", "C", "C", "Si", "Si", "Si", "Si", "Si", "Si", "C", "C", "C", "C", "C", "C", "Si", "Si", "Si", "Si", "Si", "Si", "C", "C", "C", "C", "C", "C", "Si", "Si", "Si", "Si", "Si", "Si", "Ga", "Ga", "Ga", "Ga", "Ga", "Ga", "V", "V", "Ga", "Ga", "Ga", "Ga", "V", "V", "Ga", "Ga", "Ga", "Ga", "Ga", "Ga", "V", "V", "Ga", "Ga", "Ga", "Ga", "V", "V", "Ga", "Ga", "Ga", "Ga", "Ga", "Ga", "V", "V", "Ga", "Ga", "Ga", "Ga", "V", "V", "Ga", "Ga", "Ga", "Ga", "Ga", "Ga", "V", "V"], "cartesian_positions_angstrom": [[-2.75, 0.026, -15.033], [-2.825, 2.688, -14.741], [-7.38, 2.688, -14.375], [-7.495, 0.026, -14.267], [-0.612, 1.393, -14.094], [-0.616, 3.994, -14.084], [-4.702, 2.66, -12.555], [-5.591, 0.001, -12.529], [-2.666, 0.023, -12.425], [-1.803, 2.688, -12.231], [-8.456, 2.717, -12.209], [-9.176, 0.052, -12.14], [-6.12, 5.318, -10.5], [-4.629, 2.658, -10.472], [-7.747, 2.662, -10.37], [-3.038, 5.326, -10.396], [-1.56, 2.667, -10.268], [-9.209, 0.009, -10.224], [-6.166, 1.766, -9.874], [-4.597, 4.428, -9.845], [-7.654, 4.438, -9.782], [-3.104, 1.77, -9.778], [-1.534, 4.437, -9.706], [-0.024, 1.78, -9.672], [-6.158, 1.768, -7.935], [-4.609, 4.43, -7.922], [-7.664, 4.44, -7.879], [-3.097, 1.77, -7.876], [-1.541, 4.446, -7.83], [-0.007, 1.784, -7.812], [-6.14, 3.539, -7.272], [-4.629, 0.877, -7.273], [-7.68, 0.887, -7.248], [-3.085, 3.547, -7.248], [-9.216, 3.564, -7.226], [-1.554, 0.894, -7.221], [-9.222, 3.56, -5.337], [-1.545, 0.892, -5.334], [-6.146, 3.543, -5.363], [-7.684, 0.887, -5.35], [-3.081, 3.55, -5.349], [-4.621, 0.881, -5.364], [-7.682, 4.44, -4.727], [-9.226, 1.778, -4.726], [-4.616, 4.436, -4.73], [-6.15, 1.773, -4.729], [-1.54, 4.441, -4.724], [-3.085, 1.775, -4.727], [-7.69, 4.44, -2.836], [-9.227, 1.776, -2.836], [-4.614, 4.44, -2.836], [-6.152, 1.776, -2.836], [-1.538, 4.44, -2.836], [-3.076, 1.776, -2.836], [-6.152, 5.327, -2.205], [-7.69, 2.664, -2.205], [-3.076, 5.327, -2.205], [-4.614, 2.664, -2.205], [0.0, 0.0, -2.205], [-1.538, 2.664, -2.205], [-6.152, 5.327, -0.312], [-7.69, 2.664, -0.312], [-3.076, 5.327, -0.312], [-4.614, 2.664, -0.312], [0.0, 0.0, -0.312], [-1.538, 2.664, -0.312], [-7.69, 4.44, 0.312], [-9.227, 1.776, 0.312], [-4.614, 4.44, 0.312], [-6.152, 1.776, 0.312], [-1.538, 4.44, 0.312], [-3.076, 1.776, 0.312], [-7.69, 4.44, 2.199], [-9.227, 1.776, 2.199], [-4.614, 4.44, 2.199], [-6.152, 1.776, 2.199], [-1.538, 4.44, 2.199], [-3.076, 1.776, 2.199], [-9.227, 3.552, 2.83], [-1.538, 0.888, 2.83], [-6.152, 3.552, 2.83], [-7.69, 0.888, 2.83], [-3.076, 3.552, 2.83], [-4.614, 0.888, 2.83], [-9.227, 3.556, 4.726], [-1.538, 0.894, 4.725], [-6.152, 3.546, 4.732], [-7.684, 0.887, 4.728], [-3.081, 3.553, 4.728], [-4.614, 0.883, 4.731], [-7.685, 4.439, 5.352], [-9.22, 1.779, 5.34], [-4.621, 4.435, 5.36], [-6.146, 1.771, 5.362], [-1.542, 4.445, 5.34], [-3.081, 1.777, 5.349], [-9.211, 1.778, 7.225], [-1.551, 4.446, 7.225], [-3.082, 1.777, 7.242], [-7.685, 4.438, 7.246], [-4.63, 4.432, 7.264], [-6.138, 1.769, 7.268], [-1.529, 2.661, 7.828], [-9.231, 5.325, 7.842], [-3.099, 5.327, 7.869], [-7.67, 2.664, 7.878], [-6.16, 5.326, 7.915], [-4.608, 2.664, 7.914], [-1.513, 2.655, 9.697], [-0.02, 5.319, 9.725], [-3.12, 5.321, 9.767], [-7.651, 2.66, 9.781], [-6.177, 5.323, 9.852], [-4.591, 2.659, 9.859], [-1.569, 4.422, 10.314], [-9.204, 1.764, 10.343], [-3.017, 1.763, 10.388], [-7.739, 4.428, 10.42], [-6.134, 1.772, 10.505], [-4.64, 4.438, 10.508], [-1.813, 4.356, 12.643], [-2.178, 1.694, 12.658], [-8.845, 1.708, 12.702], [-8.411, 4.373, 12.81], [-5.157, 4.411, 13.064], [-5.858, 1.744, 13.119], [-0.765, 3.039, 14.608], [-0.756, 0.367, 14.606], [-3.184, 4.374, 14.759], [-3.248, 1.709, 14.854], [-7.786, 1.714, 15.214], [-7.791, 4.376, 15.364], [-5.486, 3.047, 15.522], [-5.487, 0.385, 15.527], [-1.184, 4.374, 16.815], [-1.239, 1.708, 16.803], [-3.879, 4.377, 17.269], [-3.873, 1.711, 17.296], [-6.516, 4.376, 17.755], [-6.488, 1.712, 17.751], [-2.24, 3.054, 18.908], [-2.238, 0.368, 18.905], [-9.054, 4.374, 19.128], [-9.082, 1.711, 19.14], [-4.47, 4.373, 19.859], [-4.461, 1.71, 19.86], [-6.847, 3.028, 20.053], [-6.844, 0.393, 20.056], [-1.902, 4.373, 21.166], [-1.908, 1.709, 21.171], [-8.48, 4.374, 21.692], [-8.492, 1.709, 21.706], [-5.835, 4.374, 22.216], [-5.861, 1.709, 22.222], [-0.924, 3.057, 23.313], [-0.926, 0.361, 23.31], [-3.292, 4.373, 23.519], [-3.28, 1.708, 23.545], [-7.9, 4.371, 24.249], [-7.932, 1.709, 24.276], [-5.487, 3.029, 24.481], [-5.488, 0.389, 24.483], [-1.249, 4.372, 25.624], [-1.206, 1.708, 25.612], [-3.841, 4.373, 26.08], [-3.83, 1.708, 26.136], [-6.496, 4.376, 26.561], [-6.56, 1.709, 26.55], [-2.264, 3.041, 27.962], [-2.262, 0.369, 27.961]]}}], "notes_on_the_results": {"notes": ["the search could add or remove atoms at the chemical potentials given, as if from a reservoir, and the interface energy includes what that gained; had the two crystals been their only source, with pure elements left over, the same cells would give 1.84 J/m², or less if those elements reacted in turn"]}, "run_times": ["structure search with the learned potential PET-MAD, 2 runs (170 to 228 atoms): 666 to 1,154 s each on 16 vCPUs (AMD EPYC, Intel Xeon).", "r²SCAN relaxation in our DFT code, 2 runs (170 to 228 atoms): 311 to 1,094 s each on 16 vCPUs (AMD EPYC, Intel Xeon).", "r²SCAN single point in our DFT code (228 atoms): 1,896 s on 16 vCPUs (Intel Xeon).", "r²SCAN single point in our DFT code (170 atoms): 284 s on 16 vCPUs (Intel Xeon)."]}